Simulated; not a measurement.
{"formula": "YbPt2Si2", "space_group": "I4/mmm", "property": "Bader charges", "method": {"name": "r²SCAN, with Bader's analysis of the density", "program": "our DFT code", "known_error": "In our tests on over 100 crystals, our DFT code's and VASP's mean charges of an element differed by 0.01 e in the median, and by about 0.3 e at most, in perchlorates, where our DFT code's match a calculation with all the electrons."}, "notes": ["A Bader charge is not an oxidation state: in a salt it's usually smaller, and in an alloy it also counts how the atoms share the space.", "Our own script averages the atoms' charges, and gives any maximum of the density on a bond between two like atoms of a non-metal or metalloid to those atoms.", "Electrons between the atoms, as in an electride, count as an atom's unless the density has a maximum there.", "The values leave out spin–orbit coupling.", "The remaining notes are on the crystal's structure and ground state.", "A real form can lie above another if it is made at high pressure or temperature. DFT can also misrank two forms, as r²SCAN puts rutile above anatase, and hcp Co above bcc.", "r²SCAN binds trivalent Yb too weakly, by about 0.6 eV for each Yb atom beyond its usual error, and divalent YbCl₂ by 0.4, in our tests against measurement. It also puts Yb's filled 4f levels too high, which narrows the gap of a compound of divalent Yb or closes it."], "caution": "The crystal's structure or ground state is in some doubt; see the notes after the results.", "structure": {"cell": {"a": 4.171, "c": 9.821}, "sites": [["Yb", "2a", 0, 0, 0], ["Pt", "4d", 0, 0.5, 0.25], ["Si", "4e", 0, 0, 0.3802]], "relaxed_in": "r²SCAN", "starting_structure": "a calculated one from the Materials Project"}, "values": {"mean_charges_e": {"Yb": 1.52, "Pt": -1.34, "Si": 0.57}, "mean_basin_volumes_Å3": {"Yb": 15.1, "Pt": 21.8, "Si": 13.4}}, "ground_state": {"method": "r²SCAN", "program": "our DFT code", "energy_above_hull_meV_per_atom": 60, "magnetic_order": "none"}, "notes_on_the_results": {"notes": ["The remaining notes are on the crystal's structure and ground state.", "The crystal lies 60 meV per atom above another structure of this formula, one built by analogy with a form of ErPt₂Si₂, in space group P4/nmm.", "Spin–orbit coupling takes the ground state's density of states at the Fermi level from 0.79 to 1.20 per eV per atom. So large a change may come from a sharp peak, and is then unreliable."]}, "run_times": {"this_property": ["Our DFT code, r²SCAN single point with Bader charges (5 atoms, 1,125 k-points): 23 s on 4 vCPUs (AMD EPYC)."]}}